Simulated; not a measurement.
{"formula": "C2H20CuLi2N6O22P6", "space_group": "P-1", "property": "magnetic ground state among collinear orders", "method": {"name": "r²SCAN+U+rVV10 (U = 3 eV on Cu)", "program": "dft", "known_error": "It can choose the wrong order, or give one to a crystal that really has none, and on three antiferromagnets of divalent Cu in our tests, r²SCAN with a U made the strongest coupling 1.3 to 1.9 times the measured one. Its competing phases and elements may have used one too. Put on one zero, their energies agreed within 0.13 meV per atom in nine of ten, but about one magnetic run in fifty ended in another state."}, "notes": ["The moments are spins alone, and a site's is that within a sphere whose radius is about 0.4 of its atom's shortest bond.", "A label such as O3 counts that element's sites, in the structure's order.", "In our tests on ten oxides and oxychlorides of divalent Cu, the gap in r²SCAN with a U missed measured ones by 0.4 eV on average, and was from 1.0 too narrow to 0.4 too wide."], "caution": "Some of these results are doubtful; see the notes after them.", "structure": {"cell": {"a": 7.352, "b": 9.262, "c": 9.325, "alpha": 85.75, "beta": 72.22, "gamma": 71.16}, "sites": [["Li", "2i", 0.3203, 0.4438, 0.3541], ["Cu", "1a", 0, 0, 0], ["C", "2i", 0.2558, 1.004, 0.4563], ["P", "2i", 0.0732, 0.4852, 0.7124], ["P", "2i", 0.1755, 0.7067, 0.1584], ["P", "2i", 0.2332, 0.676, 0.8442], ["O", "2i", 0.027, 0.3376, 0.7992], ["O", "2i", 0.0458, 0.8103, 0.8782], ["O", "2i", 0.1165, 0.8768, 0.1461], ["O", "2i", 0.1219, 0.3916, 0.2768], ["O", "2i", 0.1792, 0.5258, 0.8236], ["O", "2i", 0.2217, 0.4317, 0.5637], ["O", "2i", 0.2979, 0.6269, 0.9954], ["O", "2i", 0.2992, 0.6393, 0.2607], ["O", "2i", 0.3151, 0.0121, 0.8672], ["O", "2i", 0.3851, 0.2281, 0.0095], ["O", "2i", 0.4127, 0.6851, 0.721], ["N", "2i", 0.2074, 0.0665, 0.3342], ["N", "2i", 0.2629, 0.0918, 0.56], ["N", "2i", 0.2989, 0.8543, 0.474], ["H", "2i", 0.1555, 0.1816, 0.3279], ["H", "2i", 0.1783, 0.0038, 0.2644], ["H", "2i", 0.2425, 0.2045, 0.5438], ["H", "2i", 0.2933, 0.0483, 0.6566], ["H", "2i", 0.2984, 0.7855, 0.3944], ["H", "2i", 0.2785, 0.2858, 0.0958], ["H", "2i", 0.3273, 0.0975, 0.9164], ["H", "2i", 0.3464, 0.8042, 0.5626], ["H", "2i", 0.4183, 0.9239, 0.888], ["H", "2i", 0.4202, 0.3048, 0.9406]], "relaxed_in": "r²SCAN+U+rVV10 (U = 3 eV on Cu)", "starting_structure": "a measured one from the Crystallography Open Database"}, "values": {"magnetic_order": "ferromagnetic", "kind_of_order_is_decided_in_this_method": false, "net_moment_μB_per_formula_unit": 1.0, "magnetisation_T": 0.02, "site_moments_μB": {"Cu": 0.79, "O3": 0.04}}, "ground_state": {"method": "r²SCAN+U+rVV10", "program": "dft", "energy_above_hull_meV_per_atom": 35}, "notes_on_the_results": {"notes": ["The lowest calculated mixture of competing phases rests on the fitted energy of Cu, with which that metal's compounds are usually off by 0.1 eV for each of its atoms, and seldom by over 0.3. Alloys and other metal-rich compounds of Cu are left out in r²SCAN+U+rVV10, and one of them might lower the mixture.", "The magnetic order is undecided, since the lowest states are too close to rank with confidence. One of them has opposed spins and no net moment, and the values are for another. The spins lie 7.4 Å or more apart and hardly couple, so they would be paramagnetic at all but the lowest temperatures.", "This is the lowest state found from nine collinear starts. With the full k-points, and relaxed only where that promised a gain, the best other state, in which the share of Cu–Cu pairs that are opposed is all at 7.35 Å, all at 9.26 Å and all at 9.32 Å, lies within 0.1 meV per Cu of it.", "The electrons with a U may settle in several states, and this is the lowest that a search found in this cell."]}}